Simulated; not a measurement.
{"formula": "Yb3P6O6N8", "space_group": "P-3", "property": "phonon spectrum", "method": {"name": "harmonic phonons by finite displacements in r²SCAN", "program": "The DFT code for the forces and phonopy 4.13 for the interpolation, with our own scripts for the force constants and sums", "known_error": "In our tests of r²SCAN on insulators without moments, the highest optical frequency at Γ, without any longitudinal shift, was typically 1.3% from the measured one (91 crystals) and the entropy at 298 K 1.2% (62), with nine in ten within about 6 and 4%, but one soft polar mode was 30% too low."}, "notes": ["The force constants are from frozen waves at 4 distinct wavevectors, on a superlattice that is at least 11 Å across.", "The LO–TO splitting is from Born charges and ε∞ found by perturbation theory with r²SCAN.", "The optical frequencies at Γ are without the shift of the longitudinal modes.", "The sums over the modes are given whether or not the crystal survives to each temperature, and leave out anharmonicity and thermal expansion.", "An instability between the calculated wavevectors could be missed, as could a weak one to a uniform strain.", "The Debye temperature is that of a Debye spectrum with the same mean frequency, and can lie far from the usual one, which rests on the sound waves.", "The dispersion's lines are in the reciprocal axes of the conventional cell, and run from Γ up to the wave that doubles the primitive cell. A point with * is interpolated, which is least sure for the lowest branches, and can make a real mode imaginary. At ζ = 0 the longitudinal modes have their shift for that direction.", "The values leave out spin–orbit coupling.", "The remaining notes are on the crystal's structure and ground state.", "r²SCAN binds trivalent Yb too weakly, by about 0.6 eV for each Yb atom beyond its usual error, and divalent YbCl₂ by 0.4, in our tests against measurement.", "r²SCAN puts ytterbium's filled 4f states too high, so the real gap may be much wider than r²SCAN's.", "The ground state's two gaps alone don't show whether spin–orbit coupling has inverted the bands.", "With spin–orbit coupling a gap in r²SCAN is usually too narrow, unless the bands are inverted, so it needn't be nearer the real one than the gap without."], "caution": "Some of these results are doubtful; see the notes after them.", "values": {"has_imaginary_modes": null, "highest_frequency_cm-1": 1265, "optical_frequencies_at_gamma_cm-1": [41, 54, 54, 54, 54, 77, 77, 87, 128, 174, 182, 186, 186, 214, 221, 223, 223, 248, 248, 300, 315, 315, 325, 325, 342, 366, 366, 387, 397, 397, 436, 436, 455, 462, 462, 500, 536, 536, 550, 550, 570, 576, 639, 646, 749, 749, 768, 811, 811, 879, 898, 898, 947, 947, 1031, 1051, 1051, 1065, 1065, 1092, 1140, 1182, 1182, 1194, 1194, 1230], "highest_longitudinal_frequency_at_gamma_cm-1": 1265, "frequencies_at_zone_boundary_cm-1": {"L": [12, 38, 40, 52, 53, 60, 71, 81, 98, 104, 124, 129, 171, 191, 203, 218, 228, 240, 249, 255, 263, 282, 300, 304, 310, 319, 321, 331, 347, 350, 371, 377, 389, 426, 446, 465, 469, 476, 506, 515, 525, 560, 567, 580, 596, 646, 654, 696, 727, 767, 826, 834, 872, 896, 920, 954, 968, 1044, 1053, 1065, 1069, 1093, 1104, 1146, 1176, 1193, 1200, 1222, 1234], "A": [32, 32, 44, 46, 46, 67, 67, 85, 85, 90, 114, 146, 148, 176, 176, 183, 216, 224, 226, 226, 254, 254, 305, 305, 324, 327, 327, 353, 376, 376, 383, 401, 401, 444, 444, 447, 460, 460, 499, 534, 534, 550, 550, 580, 587, 637, 641, 740, 740, 765, 808, 808, 889, 898, 898, 943, 943, 1057, 1057, 1072, 1072, 1094, 1104, 1140, 1181, 1181, 1194, 1194, 1262], "M": [40, 40, 41, 47, 56, 68, 73, 76, 82, 86, 127, 139, 163, 176, 191, 215, 221, 233, 244, 245, 257, 289, 294, 301, 317, 324, 333, 343, 344, 350, 360, 370, 383, 427, 434, 465, 473, 477, 508, 518, 524, 556, 560, 578, 614, 652, 667, 705, 733, 768, 827, 838, 869, 896, 928, 973, 981, 1018, 1049, 1060, 1072, 1079, 1079, 1146, 1177, 1187, 1189, 1242, 1246]}, "dispersion_cm-1": {"(ζ, 0, 0)": {"ζ = 0": [0, 0, 0, 41, 54, 54, 54, 72, 77, 87, 103, 128, 174, 182, 186, 186, 214, 221, 223, 223, 248, 249, 300, 315, 317, 325, 325, 342, 366, 366, 387, 397, 403, 436, 455, 462, 462, 462, 500, 536, 536, 550, 570, 576, 591, 639, 646, 749, 749, 768, 811, 811, 879, 898, 947, 947, 971, 1031, 1051, 1051, 1065, 1076, 1092, 1140, 1182, 1194, 1194, 1230, 1245], "ζ = 1/4*": [29, 30, 44, 48, 52, 56, 73, 76, 78, 86, 125, 129, 162, 178, 180, 208, 212, 218, 227, 243, 259, 262, 302, 313, 318, 319, 326, 341, 356, 367, 376, 381, 392, 435, 444, 459, 465, 472, 505, 522, 531, 557, 570, 574, 604, 647, 651, 727, 740, 770, 820, 825, 873, 897, 936, 961, 977, 1024, 1050, 1057, 1069, 1074, 1088, 1143, 1180, 1190, 1192, 1236, 1246], "ζ = 1/2": [40, 40, 41, 47, 56, 68, 73, 76, 82, 86, 127, 139, 163, 176, 191, 215, 221, 233, 244, 245, 257, 289, 294, 301, 317, 324, 333, 343, 344, 350, 360, 370, 383, 427, 434, 465, 473, 477, 508, 518, 524, 556, 560, 578, 614, 652, 667, 705, 733, 768, 827, 838, 869, 896, 928, 973, 981, 1018, 1049, 1060, 1072, 1079, 1079, 1146, 1177, 1187, 1189, 1242, 1246]}, "(ζ, ζ, 0)": {"ζ = 0": [0, 0, 0, 41, 54, 54, 54, 72, 77, 87, 103, 128, 174, 182, 186, 186, 214, 221, 223, 223, 248, 249, 300, 315, 317, 325, 325, 342, 366, 366, 387, 397, 403, 436, 455, 462, 462, 462, 500, 536, 536, 550, 570, 576, 591, 639, 646, 749, 749, 768, 811, 811, 879, 898, 947, 947, 971, 1031, 1051, 1051, 1065, 1076, 1092, 1140, 1182, 1194, 1194, 1230, 1245], "ζ = 1/3*": [35, 35, 40, 42, 66, 73, 73, 80, 80, 124, 124, 124, 170, 170, 184, 224, 226, 226, 245, 245, 272, 292, 292, 295, 320, 320, 327, 340, 353, 353, 353, 375, 375, 435, 443, 443, 473, 473, 483, 539, 539, 562, 562, 562, 620, 662, 662, 688, 752, 752, 835, 835, 871, 900, 939, 939, 1003, 1018, 1053, 1053, 1077, 1077, 1077, 1146, 1183, 1183, 1187, 1244, 1244], "ζ = 1/2": [40, 40, 41, 47, 56, 68, 73, 76, 82, 86, 127, 139, 163, 176, 191, 215, 221, 233, 244, 245, 257, 289, 294, 301, 317, 324, 333, 343, 344, 350, 360, 370, 383, 427, 434, 465, 473, 477, 508, 518, 524, 556, 560, 578, 614, 652, 667, 705, 733, 768, 827, 838, 869, 896, 928, 973, 981, 1018, 1049, 1060, 1072, 1079, 1079, 1146, 1177, 1187, 1189, 1242, 1246]}, "(0, 0, ζ)": {"ζ = 0": [0, 0, 0, 50, 54, 54, 54, 54, 77, 77, 87, 167, 174, 186, 186, 186, 214, 222, 223, 223, 248, 248, 300, 315, 315, 325, 325, 350, 366, 366, 387, 397, 397, 436, 436, 455, 462, 462, 501, 536, 536, 550, 550, 575, 576, 640, 646, 749, 749, 768, 811, 811, 893, 898, 898, 947, 947, 1051, 1051, 1065, 1065, 1092, 1100, 1140, 1182, 1182, 1194, 1194, 1265], "ζ = 1/4*": [29, 29, 46, 48, 48, 64, 64, 73, 77, 77, 91, 157, 162, 181, 181, 184, 213, 225, 225, 227, 251, 251, 310, 312, 312, 324, 324, 352, 370, 370, 386, 400, 400, 440, 440, 451, 461, 461, 500, 535, 535, 550, 550, 577, 582, 637, 644, 744, 744, 767, 810, 810, 891, 898, 898, 945, 945, 1054, 1054, 1069, 1069, 1093, 1102, 1140, 1182, 1182, 1194, 1194, 1263], "ζ = 1/2": [32, 32, 44, 46, 46, 67, 67, 85, 85, 90, 114, 146, 148, 176, 176, 183, 216, 224, 226, 226, 254, 254, 305, 305, 324, 327, 327, 353, 376, 376, 383, 401, 401, 444, 444, 447, 460, 460, 499, 534, 534, 550, 550, 580, 587, 637, 641, 740, 740, 765, 808, 808, 889, 898, 898, 943, 943, 1057, 1057, 1072, 1072, 1094, 1104, 1140, 1181, 1181, 1194, 1194, 1262]}}, "density_of_states": {"bin_width_cm-1": 100, "percent_of_modes": [14, 8, 11, 15, 8, 9, 4, 4, 6, 4, 8, 6, 3]}, "mean_frequency_cm-1": 526, "mean_frequency_by_element_cm-1": {"Yb": 65, "P": 601, "O": 486, "N": 675}, "debye_temperature_of_the_mean_frequency_K": 1010, "widest_gap_cm-1": 38, "branch_groups": [{"branches": 33, "range_cm-1": [0, 403], "kinetic_energy_percent": {"O": 33, "Yb": 27, "N": 22, "P": 19}}, {"branches": 12, "range_cm-1": [426, 621], "kinetic_energy_percent": {"N": 41, "P": 35, "O": 24}}, {"branches": 2, "range_cm-1": [637, 667], "kinetic_energy_percent": {"N": 45, "P": 43, "O": 12}}, {"branches": 3, "range_cm-1": [677, 770], "kinetic_energy_percent": {"P": 44, "N": 43, "O": 12}}, {"branches": 2, "range_cm-1": [808, 838], "kinetic_energy_percent": {"N": 46, "P": 44}}, {"branches": 5, "range_cm-1": [867, 1006], "kinetic_energy_percent": {"N": 71, "P": 24}}, {"branches": 6, "range_cm-1": [1016, 1104], "kinetic_energy_percent": {"O": 54, "P": 38}}, {"branches": 1, "range_cm-1": [1140, 1147], "kinetic_energy_percent": {"N": 81, "P": 19}}, {"branches": 5, "range_cm-1": [1176, 1265], "kinetic_energy_percent": {"N": 79, "P": 19}}], "zero_point_energy_meV_per_atom": 97.9, "vibrational_free_energy_meV_per_atom": {"50 K": 97, "100 K": 95, "200 K": 86, "298 K": 71, "600 K": -5, "1000 K": -156}, "vibrational_entropy_J_per_K_mol_atoms": {"50 K": 2.5, "100 K": 5.8, "200 K": 12.0, "298 K": 17.4, "600 K": 30.3, "1000 K": 41.7}, "isochoric_heat_capacity_J_per_K_mol_atoms": {"50 K": 3.4, "100 K": 6.5, "200 K": 11.8, "298 K": 15.4, "600 K": 21.1, "1000 K": 23.3}, "isochoric_specific_heat_at_298_K_J_per_g_K": 0.388, "mean_on_site_force_constant_N_per_m": {"Yb": 60, "P": 859, "O": 317, "N": 481}, "rms_displacement_along_one_axis_at_298_K_Å": null, "rms_displacement_along_one_axis_at_0_K_Å": null, "rms_displacement_by_axis_at_298_K_Å": null}, "structure": {"cell": {"a": 7.231, "c": 5.826}, "sites": [["Yb", "1a", 0, 0, 0], ["Yb", "2d", "1/3", "2/3", 0.1217], ["P", "6g", 0.1777, 0.3968, 0.6164], ["O", "6g", 0.0744, 0.3625, 0.8527], ["N", "2d", "1/3", "2/3", 0.5847], ["N", "6g", 0.0331, 0.333, 0.3883]], "relaxed_in": "r²SCAN", "starting_structure": "a guess, made by putting other elements into another crystal's structure, and relaxing or resizing it with learned potentials"}, "ground_state": {"method": "r²SCAN", "program": "dft", "energy_above_hull_meV_per_atom": 20, "magnetic_order": "none"}, "notes_on_the_results": {"notes": ["The zone's boundary is listed only where a wave doubles the cell. The softest mode there has 72% of its kinetic energy on Yb, and moves the atoms mostly perpendicular to c.", "A mode at Γ or on the zone's boundary is too soft, beside the calculation's noise, to be sure of its frequency or that it's real, so the displacements are unsettled and may be far off, and the sums at 50 to 200 K are less sure than the rest."]}, "run_times": {"this_property": ["r²SCAN single point, 109 runs: from 26 s (23 atoms, 216 k-points) to 3.4 min (46 atoms, 108 k-points) on 16 vCPUs, summing to 3.0 h.", "r²SCAN DFPT permittivity and Born charges with their ground state (23 atoms, 175 k-points, 288-point k-mesh for the field's response in a reduced basis): 10 min on 16 vCPUs (Intel Xeon).", "phonopy, phonon spectrum and thermal properties from given force constants (23 atoms): 7 s on 4 vCPUs (AMD EPYC).", "phonopy, phonon density of states from given force constants (23 atoms): 4 s on 4 vCPUs (AMD EPYC).", "phonopy, phonon dispersion from given force constants (23 atoms): 1 s on 4 vCPUs (AMD EPYC).", "Together these used 50 vCPU-hours."]}}